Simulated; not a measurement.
{"formula": "CuCl", "space_group": "F-43m", "property": "the electronic and static permittivities, Born charges and optical vibrations at Γ", "method": {"name": "the dielectric response, starting from the crystal as relaxed in LDA", "program": "our DFT code", "run_in": "LDA", "as_run": ["Our DFT code calculated the response to a field and the vibrations at Γ by perturbation theory in LDA, for the relaxed crystal. The k-mesh may be coarse for the vibrations. It wasn't refined further, since a small error in their forces would change the static permittivity by under 4%."], "by_quantity": ["birefringence: LDA, of the electrons alone, at long wavelengths; in size", "refractive index: LDA, of the electrons alone, at long wavelengths"], "in_general": "Perturbation theory gives the electronic permittivity and, except in most magnets, the Born charges. Where it can't take the ground state's functional, another stands in. Harmonic vibrations give the ions' part. Against measurements, r²SCAN's electronic permittivity was typically 5% off (HSE06's 2%), at worst 31% high or 66% low, and the top frequency 3%. Across 120 crystals, r²SCAN's static permittivity was typically 4% off below 20, and 21% above. Our DFT code gives the electrons' response and force constants. A repeat uses VASP. Our own scripts take slopes where runs give only forces or Berry phases, impose symmetry and sum rules, find the modes, and apply Gonze and Lee's formulas.", "caveats": ["In our tests r²SCAN's ε∞ was 7% above measurement in GaAs, but 29% in Cu₂O, whose band edge has d states."]}, "notes": ["Our DFT code calculated the response to a field and the vibrations at Γ by perturbation theory in LDA, for the relaxed crystal. The k-mesh may be coarse for the vibrations. It wasn't refined further, since a small error in their forces would change the static permittivity by under 4%."], "caution": "Some of these results are doubtful; see the notes after them.", "values": {"electronic_permittivity": 5.63, "static_permittivity": 7.4, "refractive_index": 2.373, "birefringence": 0, "lowest_optical_vibration_at_Γ_in_cm⁻¹": 190, "highest_vibration_at_Γ_without_the_longitudinal_shift_in_cm⁻¹": 190, "highest_vibration_at_Γ_with_the_longitudinal_shift_in_cm⁻¹": 217}, "structure": {"cell": {"a": 5.208}, "sites": [["Cu", "4a", 0, 0, 0], ["Cl", "4c", 0.25, 0.25, 0.25]], "relaxed_in": "LDA", "starting_structure": "a measured one from the Crystallography Open Database"}, "notes_on_the_results": {"notes": ["Electronic permittivity ε∞, with the ions held: 5.63. Well below the gap and above the vibrations, the mean gives a refractive index of 2.373. In LDA, whose gaps are usually too narrow, the least direct gap is only 0.63 eV, so the index and the figures that follow from it may be too large. In our tests r²SCAN's ε∞ was 7% above measurement in GaAs, but 29% in Cu₂O, whose band edge has d states.", "Born charges in e, as means over directions: Cu +1.01, Cl −1.01.", "Static permittivity, with the ions free and the cell held: 7.35. The ions' part comes from the vibration at 190 cm⁻¹, whose kinetic energy is 64% Cl and 36% Cu.", "Optical vibrations at Γ, without the longitudinal shift, in cm⁻¹: 190* (×3). Those marked * are infrared-active. With the field that a long polar wave brings, the highest frequency in any direction is 217 cm⁻¹."], "on_the_method": {"caveats": ["In LDA, whose gaps are usually too narrow, the least direct gap is only 0.63 eV, so the index and the figures that follow from it may be too large."]}}, "run_times": {"this_calculation": ["Our DFT code, LDA DFPT Γ-point phonons, permittivity and Born charges with their ground state (2 atoms, 1,024 k-points, 4,056-point k-mesh for the field's response in a reduced basis): 2.5 min on 4 vCPUs (Intel Xeon)."]}}